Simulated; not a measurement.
{"formula": "CaLa4Mg5", "space_group": "P4/mmm", "property": "magnetic moments under pressure", "method": {"name": "r²SCAN, from cells of slightly less and more volume with the shape and atoms relaxed, at 0 K", "program": "dft", "known_error": "In our tests of r²SCAN on three strongly magnetic metals, the net moment's fall with pressure was within 12% of the measured one in two of them, but three times too small in YFe₂, and in 29 crystals whose d ln m/d ln V was 1 or more, another meta-GGA found no magnetic order in half, and typically differed by a factor of two in the rest."}, "caution": "The crystal's structure or ground state is in some doubt; see the notes after the results.", "values": {"log_moment_slope_with_log_volume": 9.23, "hydrostatic_bulk_modulus_GPa": 31.2}, "structure": {"cell": {"a": 3.989, "c": 19.844}, "sites": [["Ca", "1a", 0, 0, 0], ["La", "2g", 0, 0, 0.2008], ["La", "2g", 0, 0, 0.3987], ["Mg", "1d", 0.5, 0.5, 0.5], ["Mg", "2h", 0.5, 0.5, 0.0998], ["Mg", "2h", 0.5, 0.5, 0.2996]], "relaxed_in": "r²SCAN", "starting_structure": "a calculated one from the Alexandria database"}, "ground_state": {"method": "r²SCAN", "program": "dft", "energy_above_hull_meV_per_atom": 7, "magnetic_order": "ferrimagnetic", "kind_of_order_is_decided_in_this_method": false}, "notes_on_the_results": {"notes": ["With 2% less and more volume (steps of 0.02 in ln V), and the shape and atoms relaxed, in the same magnetic order, the pressure changes by +0.64 and −0.60 GPa, which is a bulk modulus of 31.2 GPa. Each 1% of volume changes a by 0.29% and c by 0.42%.", "The integral of the spin density's size, which is 0.09 μB per atom, changes by −20.15% when squeezed and by +16.79% when stretched, so d ln m/d ln V is 9.23. The net moment changes by +0.038 and −0.023 μB per formula unit.", "The remaining notes are on the crystal's structure and ground state.", "The magnetic order is undecided, since the lowest states are too close to rank with confidence. DFT often gives a metal weak moments that the real one lacks, so this one's may not be real."]}, "run_times": {"this_property": ["r²SCAN relaxation in a fixed cell, 5 runs (10 atoms, 324 k-points, spin-polarised): from 27 s (1 step) to 64 s (3 steps) on 16 vCPUs (AMD EPYC), summing to 3.5 min."]}}